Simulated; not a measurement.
{"formula": "SrIrIn5", "space_group": "P4/mmm", "property": "Bader charges", "method": {"name": "r²SCAN, with Bader's analysis of the density", "program": "our DFT code", "known_error": "In our tests on over 100 crystals, our DFT code's and VASP's mean charges of an element differed by 0.01 e in the median, and by about 0.3 e at most, in perchlorates, where our DFT code's match a calculation with all the electrons."}, "notes": ["Sites are numbered by element in the order of the structure's list, and are given only where an element's atoms differ by 0.05 e or more.", "A Bader charge is not an oxidation state: in a salt it's usually smaller, and in an alloy it also counts how the atoms share the space.", "Our own script averages the atoms' charges, and gives any maximum of the density on a bond between two like atoms of a non-metal or metalloid to those atoms.", "Electrons between the atoms, as in an electride, count as an atom's unless the density has a maximum there.", "The values leave out spin–orbit coupling."], "structure": {"cell": {"a": 4.728, "c": 7.658}, "sites": [["Sr", "1a", 0, 0, 0], ["Ir", "1b", 0, 0, 0.5], ["In", "1c", 0.5, 0.5, 0], ["In", "4i", 0, 0.5, 0.3078]], "relaxed_in": "r²SCAN", "starting_structure": "a calculated one from the Alexandria database"}, "values": {"mean_charges_e": {"Sr": 1.23, "Ir": -1.36, "In": 0.03}, "charges_of_unlike_sites_e": {"In1": -0.5, "In2": 0.16}, "mean_basin_volumes_Å3": {"Sr": 18.4, "Ir": 25.7, "In": 25.4}}, "ground_state": {"method": "r²SCAN", "program": "our DFT code", "energy_above_hull_meV_per_atom": 28, "magnetic_order": "none"}, "run_times": {"this_property": ["Our DFT code, r²SCAN single point with Bader charges (7 atoms, 512 k-points): 25 s on 4 vCPUs (AMD EPYC)."]}}